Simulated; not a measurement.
{"formula": "Zr3IrCu2", "space_group": "Cmmm", "property": "Mössbauer parameters", "of": {"nucleus": "193Ir"}, "method": {"name": "r²SCAN", "program": "dft", "known_error": "These runs use's own PAW data, which differ from the ground state's."}, "notes": ["Spin–orbit coupling is left out, which can move the gradients at and beside Ir. In our tests it moved some heavy elements' by next to nothing, and Bi's in Bi₂Se₃ by over half."], "structure": {"cell": {"a": 4.583, "b": 13.818, "c": 3.317}, "sites": [["Zr", "2a", 0, 0, 0], ["Zr", "4i", 0, 0.3363, 0], ["Ir", "2c", 0.5, 0, 0.5], ["Cu", "4j", 0, 0.1765, 0.5]], "relaxed_in": "r²SCAN", "starting_structure": "a calculated one from the Alexandria database"}, "values": {"sites": {"Ir": {"isomer_shift_mm_per_s": 2.31, "quadrupole_splitting_mm_per_s": 1.86, "Vzz_1e21_V_per_m2": 11.5, "asymmetry": 0.53, "Vzz_axis": "along c"}}}, "ground_state": {"method": "r²SCAN", "program": "dft", "energy_above_hull_meV_per_atom": 67, "magnetic_order": "none"}, "notes_on_the_results": {"notes": ["The parameters are for atoms at rest. Velocities are for the γ ray of 73 keV. The splitting has the sign of eQVzz, for the ground level's tabulated quadrupole moment Q of +751 mb (Stone, IAEA, INDC(NDS)-0833, 2021).", "By Löwdin's projections in the DFT code, Ir's d orbitals hold 8.00 electrons, and dxy + dx²−y² − (dxz + dyz)/2 − dz² is −0.03, with z along the axis of Vzz. These counts move charge from anions to cations, so they compare only between sites with like neighbours, and to about 0.03 electron. A positive imbalance makes Vzz more positive, but uneven p orbitals, which aren't counted, often outweigh it.", "The isomer shift is against Ir metal, from the density at the nucleus by a straight line that is fitted to the measured shifts of 7 sites. So few sites make the known error itself unsure, and five of them are complex ions, which we calculated in salts of our own choice."]}, "run_times": {"this_property": ["r²SCAN single point with electric field gradients (6 atoms, 3,900 k-points): 1.8 min on 4 vCPUs (Intel Xeon).", "r²SCAN single point with electric field gradients on a coarser k-mesh as a check (6 atoms, 1,800 k-points): 63 s on 4 vCPUs (Intel Xeon).", "r²SCAN single point (6 atoms, 864 k-points): 25 s on 4 vCPUs (AMD EPYC).", "Together these used 13 vCPU-minutes."]}}